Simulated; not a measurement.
{"formula": "K5InBr6", "space_group": "C2/m", "property": "electric field gradients and quadrupole couplings", "method": {"name": "r²SCAN+rVV10", "program": "dft", "known_error": "In our tests on 74 crystals, 83 quadrupole couplings of various elements lay typically 10% from the measured ones, and within 25% four times in five, though small ones can be far off."}, "notes": ["The gradients are for atoms at rest. Vzz is the tensor's principal value of largest size. A coupling is the size of eQVzz/h, for the isotope's tabulated quadrupole moment Q (Stone, IAEA, INDC(NDS)-0833, 2021). A site's number counts its element's sites in the structure's order.", "Spin–orbit coupling is left out, which can move the gradients at and beside In. In our tests it moved some heavy elements' by next to nothing, and Bi's in Bi₂Se₃ by over half.", "The remaining notes are on the crystal's structure and ground state.", "The gap of a halide in r²SCAN+rVV10 is typically 25 to 35% too narrow, by our tests."], "caution": "Some of these results are doubtful; see the notes after them.", "values": {"sites": {"K1": {"Vzz_1e21_V_per_m2": -0.102, "asymmetry": 0.84, "isotope": "39K", "quadrupole_coupling_size_MHz": 0.149, "highest_NQR_line_MHz": 0.083}, "K2": {"Vzz_1e21_V_per_m2": 0.06, "asymmetry": 0.62, "isotope": "39K", "quadrupole_coupling_size_MHz": 0.087, "highest_NQR_line_MHz": 0.046}, "K3": {"Vzz_1e21_V_per_m2": -0.024, "asymmetry": 0.65, "isotope": "39K", "quadrupole_coupling_size_MHz": 0.035, "highest_NQR_line_MHz": 0.019}, "In": {"Vzz_1e21_V_per_m2": -0.034, "asymmetry": 0.54, "isotope": "115In", "quadrupole_coupling_size_MHz": 0.639, "highest_NQR_line_MHz": 0.104}, "Br1": {"Vzz_1e21_V_per_m2": 2.68, "asymmetry": 0.07, "Vzz_axis": "along its bonds to In and K", "isotope": "79Br", "quadrupole_coupling_size_MHz": 20.0, "highest_NQR_line_MHz": 10.0}, "Br2": {"Vzz_1e21_V_per_m2": 2.71, "asymmetry": 0.05, "Vzz_axis": "along its bonds to In and K", "isotope": "79Br", "quadrupole_coupling_size_MHz": 20.3, "highest_NQR_line_MHz": 10.1}}}, "structure": {"cell": {"a": 8.022, "b": 13.887, "c": 8.015, "beta": 109.48}, "sites": [["K", "2a", 0, 0, 0], ["K", "4g", 0, 0.3352, 0], ["K", "4h", 0, 0.1672, 0.5], ["In", "2d", 0, 0.5, 0.5], ["Br", "4i", 0.2472, 0, 0.7504], ["Br", "8j", 0.2479, 0.168, 0.248]], "relaxed_in": "r²SCAN+rVV10", "starting_structure": "a calculated one from the Alexandria database"}, "ground_state": {"method": "r²SCAN+rVV10", "program": "dft", "energy_above_hull_meV_per_atom": 13, "magnetic_order": "none"}, "notes_on_the_results": {"notes": ["By Löwdin's projections, Br1's p orbital along the axis of Vzz holds 1.86 electrons, and the two across it 1.92 each on average; Br2's p orbital along the axis of Vzz holds 1.86 electrons, and the two across it 1.92 each on average. These counts move charge from anions to cations, so they compare only between sites with like neighbours, and to about 0.03 electron. In our tests an imbalance of under 0.2 electron followed the gradient poorly.", "Where the asymmetry is near 1, Vzz's sign and axis say little."]}, "run_times": {"this_property": ["r²SCAN+rVV10 single point with electric field gradients (12 atoms, 96 k-points): 16 s on 16 vCPUs (Intel Xeon).", "r²SCAN+rVV10 single point (12 atoms, 96 k-points): 23 s on 16 vCPUs (Intel Xeon).", "Together these used 10 vCPU-minutes."]}}